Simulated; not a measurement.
{"formula": "PbNi(SeO3)2", "space_group": "Pnma", "property": "altermagnetism and spin splitting", "method": {"name": "r²SCAN+U (U = 2.4 eV on Ni)", "program": "dft", "known_error": "Its classing of a given order agreed with a second analysis for all 137 antiferromagnets in our tests, and r²SCAN overstated the largest splitting by 40% in the one metal that we set against photoemission (Yang et al., arXiv:2405.12575)."}, "notes": ["These values belong to the calculated collinear order, which may well not be the real one, and another order would have others.", "The remaining notes are on the crystal's structure and ground state.", "In our tests on oxides of divalent Mn or Ni, the gap in r²SCAN with a U was mostly too narrow, by up to 1.8 eV.", "With spin–orbit coupling a gap in r²SCAN+U is usually too narrow, so it needn't be nearer the real one than the gap without.", "r²SCAN+U can choose the wrong magnetic order, or give one to a crystal that really has none."], "caution": "The crystal's structure or ground state is in some doubt; see the notes after the results.", "structure": {"cell": {"a": 12.779, "b": 5.463, "c": 7.89}, "sites": [["Pb", "4c", 0.1227, 0.25, -0.0026], ["Ni", "4c", 0.4028, 0.25, 0.7989], ["Se", "4c", 0.2074, 0.25, 0.5045], ["Se", "4c", 0.4294, 0.25, 0.2021], ["O", "4c", 0.3388, 0.25, 0.5552], ["O", "4c", 0.4877, 0.25, 0.0145], ["O", "8d", 0.0078, 0.5099, 0.8056], ["O", "8d", 0.2084, 0.0069, 0.3687]], "relaxed_in": "r²SCAN+U (U = 2.4 eV on Ni)", "starting_structure": "a measured one from the Crystallography Open Database"}, "values": {"is_altermagnet": true, "largest_spin_moment_within_a_sphere_μB": 1.71, "wave_type": "d", "mean_splitting_in_the_top_1_eV_of_filled_states_eV": 0.011, "mean_splitting_in_the_bottom_1_eV_of_empty_states_eV": 0.012, "largest_splitting_in_those_filled_states_eV": 0.08, "is_clearly_below_other_sorts_of_order": null, "best_other_order_less_best_altermagnet_meV_per_magnetic_atom": 0.6}, "ground_state": {"method": "r²SCAN+U", "program": "dft", "energy_above_hull_meV_per_atom": 0, "magnetic_order": "antiferromagnetic"}, "notes_on_the_results": {"notes": ["In the calculated order, spins are parallel out to 5.99 Å, and opposed in all of the Ni–Ni pairs at 6.19 Å and in all at 6.44 Å. The real crystal's pattern can be another.", "It is an altermagnet, of d-wave type. No translation or inversion takes one spin's atoms to the other's, but a twofold screw rotation does. So the two spins' bands are split, with a sign that changes across two surfaces through Γ. Of the orders that were searched, the best that isn't an altermagnet lies 0.6 meV per Ni higher. That compares the best order of each sort on the structure and k-points of the search's rougher runs, and so leaves out what each gains by relaxing. An order that alternates from cell to cell is no altermagnet. For each of the 7 distinct ways to double the cell, the one that is most like this order was also run, with no atom moved from this order's own relaxed structure. The lowest of those, which alternates across the (110) planes, lies 0.9 meV per Ni higher. The energy that is given for the best other order counts the lowest of the doubled cells too.", "The splittings leave out spin–orbit coupling, and are between each band and the same band of the other spin at its k-point. A mean splitting is over a mesh of 251 k-points that is skewed to keep off the planes where symmetry allows no splitting. The largest splitting found in the top 1 eV of the filled states is 0.080 eV, between −0.51 and −0.43 eV from the valence top, at a point near k = (0.3, 0.41, 0.28). Bands are paired in order of energy, which understates a splitting where they cross. Here k is in the reciprocal axes of the conventional cell.", "The remaining notes are on the crystal's structure and ground state.", "The ground state's band edges weren't searched for again with spin–orbit coupling, so its gap with that may be too wide."]}, "run_times": {"this_property": ["r²SCAN+U single point with band energies (40 atoms, 105 k-points, bands at 125 k-points, spin-polarised): 2.7 min on 16 vCPUs (Intel Xeon).", "r²SCAN+U single point, 8 runs (spin-polarised): from 45 s (40 atoms, 48 k-points) to 2.4 min (80 atoms, 24 k-points) on 16 vCPUs, summing to 13 min.", "Together these used 4.3 vCPU-hours."]}}